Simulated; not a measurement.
{"material": "amorphous Sb₃₆As₁₄Se₅₀", "family": "infrared chalcogenide glasses", "design": {"base": "Se", "second": "Sb", "second_percent": 36, "third": "As", "third_percent": 14, "fourth": null, "fourth_percent": 0}, "nominal_atomic_percent": {"As": 14.0, "Sb": 36.0, "Se": 50.0}, "method": "One cell of this glass, which learned potentials quenched from the melt and DFT then relaxed. One cell's values scatter about the glass's. The melts were cooled under a load, which was chosen to bring six trial glasses near their measured densities. So fast a quench leaves more disorder than a real glass has, and the composition may really crystallise or unmix. VASP then calculated the cells in r²SCAN+rVV10 at one k-point, without spin. A cell counts as relaxed if no force is over 0.15 eV/Å. A learned potential proposes how the ions follow a strain or a field, and directions in which it slides are pinned. That can leave one cell's modulus a fifth too high. The moduli are Voigt's averages, an upper bound. Neighbours are counted within 0.4 Å of the sum of their covalent radii but not across four-membered rings, and their means are over the atoms. The mean bond length averages each kind of bond's median. The formation energy is from the elements' crystals and molecules, whose runs had their own cutoff and k-meshes, with no correction. The electrons' responses are plain r²SCAN's. The spectrum is of independent electrons on a finer mesh, with the empty bands raised by HSE06's shift. Tauc's line is fitted where α is 100,000 to 400,000 per cm. The index is at 1550 nm, from that spectrum alone. The index leaves out the defects' absorption, below the Tauc gap or under 0.25 eV in r²SCAN. A nearly gapless cell's index can be a fifth from the others'.", "check_against_measurements": {"summary": "Against measurements on chalcogenide films and glasses, this method's mean error, and its root-mean-square error in a change, were: density 3% low and 4% (32 cases, and 1 with no value); Young's modulus 14% low and 20% (32 cases); index 7% high and 11% (18 cases); dielectric constant κ 4% high and 24% (8 cases, and 2 with no value); Tauc gap 22% low and 29% (27 cases). Over amorphous materials of all sorts, they were 1% high and 2% for 50 bond lengths, and 1% high and 13% for 53 coordination numbers. Between like materials the Tauc gap did no better than predicting no change. There were too few cases to judge dielectric constant κ. No formation energy or thermal conductivity was compared.", "properties": {"density": {"bar": "met", "least_change_taken_as_resolved": "10%"}, "Young's modulus": {"bar": "missed, with an error in a change of 20%, against a bar of 13% and 44% for predicting no change", "least_change_taken_as_resolved": "22%"}, "refractive index": {"bar": "missed, with an error in a change of 11%, against a bar of 3.5% and 22% for predicting no change", "least_change_taken_as_resolved": "13%"}, "mean bond length": {"bar": "missed, with an error in a change of 2.7% among films, against a bar of 2% and 22% for predicting no change", "least_change_taken_as_resolved": "4%"}, "mean coordination number": {"bar": "missed, with an error in a change of 13% (15% among films), against a bar of 10% and 69% for predicting no change", "least_change_taken_as_resolved": "17%"}}, "failed": {"Tauc gap, between like materials": "an error in a change of 29%, against a bar of 9% and 24% for predicting no change"}}, "atoms_in_the_cell": {"As": 14, "Sb": 36, "Se": 50}, "density_g_per_cm3": 5.088, "youngs_modulus_gpa": 19.301, "mean_coordination": 2.6, "mean_bond_length_angstrom": 2.615, "formation_energy_ev_per_atom": -0.123, "static_dielectric_constant": 24.158, "refractive_index": 3.336, "tauc_gap_ev": 1.254, "bulk_modulus_gpa": 14.942, "shear_modulus_gpa": 7.512, "electronic_dielectric_constant": 10.286, "hse06_gap_between_levels_at_gamma_ev": 1.26, "failures": [], "structure_from_the_learned_potential": {"cubic_cell_side_angstrom": 14.34, "positions_angstrom": {"As": [[4.934, 1.818, 6.456], [10.77, 8.616, 11.494], [6.957, 4.172, 4.134], [11.444, 5.464, 12.381], [10.274, 6.44, 10.427], [8.172, 5.585, 11.344], [4.281, 5.351, 11.751], [4.862, 1.552, 4.026], [6.889, 7.7, 11.475], [5.274, 6.657, 9.881], [7.123, 5.197, 9.162], [6.028, 3.06, 9.653], [0.039, 7.792, 7.611], [5.395, 6.933, 13.306]], "Sb": [[5.212, 4.516, 6.208], [8.035, 13.688, 6.708], [11.632, 9.208, 5.099], [6.467, 4.979, 0.425], [7.682, 10.942, 1.901], [3.281, 9.234, 5.935], [10.487, 10.827, 9.934], [13.857, 11.166, 2.544], [3.946, 9.407, 14.157], [12.792, 5.538, 1.069], [1.235, 1.928, 10.88], [0.412, 10.55, 13.103], [7.08, 11.997, 9.888], [0.722, 3.471, 6.665], [11.085, 13.047, 4.447], [8.218, 1.544, 9.772], [14.224, 11.406, 6.981], [0.469, 13.994, 14.159], [11.367, 2.341, 10.903], [10.182, 8.906, 14.15], [4.188, 7.012, 3.825], [13.221, 7.494, 12.043], [8.944, 1.736, 2.87], [3.816, 13.584, 12.338], [5.221, 13.236, 3.967], [8.864, 6.707, 6.533], [2.23, 5.685, 0.237], [13.117, 5.994, 5.057], [7.204, 10.347, 5.753], [7.834, 14.005, 13.985], [12.738, 0.227, 7.736], [2.243, 1.033, 3.755], [6.828, 6.511, 2.848], [1.627, 5.659, 10.464], [12.456, 1.67, 1.764], [2.842, 11.44, 9.838]], "Se": [[8.374, 9.863, 8.745], [3.208, 4.69, 4.544], [9.15, 1.988, 12.227], [9.974, 6.316, 14.157], [14.006, 9.725, 9.046], [13.051, 1.49, 13.568], [1.566, 1.066, 6.28], [5.81, 10.024, 3.487], [9.946, 3.3, 8.918], [7.366, 1.853, 6.638], [3.557, 13.977, 9.766], [13.714, 13.34, 3.973], [2.667, 3.514, 9.341], [11.437, 14.198, 9.938], [4.082, 4.018, 0.945], [0.569, 12.889, 11.807], [2.101, 11.276, 0.577], [6.283, 0.066, 11.916], [11.326, 10.461, 2.842], [0.379, 4.113, 12.142], [5.937, 12.433, 0.723], [2.603, 12.817, 3.843], [13.779, 5.898, 9.017], [8.197, 13.335, 4.125], [13.145, 3.444, 4.833], [5.596, 3.37, 11.985], [10.558, 14.189, 1.832], [11.334, 11.277, 6.694], [10.857, 0.889, 6.039], [2.475, 8.795, 12.175], [9.029, 8.546, 4.604], [2.453, 7.479, 7.666], [11.535, 6.547, 3.107], [2.709, 7.866, 1.764], [5.679, 8.659, 6.984], [12.831, 12.128, 0.264], [2.708, 1.488, 13.08], [10.57, 3.359, 1.379], [8.849, 11.71, 11.781], [11.378, 6.411, 7.06], [5.148, 10.526, 10.772], [9.078, 4.57, 5.181], [0.737, 4.71, 2.124], [5.543, 12.807, 6.622], [13.504, 8.004, 0.247], [7.011, 1.633, 1.153], [0.286, 9.688, 5.111], [2.736, 11.57, 7.243], [7.595, 8.989, 0.175], [13.438, 2.607, 8.526]]}}, "structure_relaxed_by_dft": {"cubic_cell_side_angstrom": 14.521, "positions_angstrom": {"As": [[5.137, 1.665, 6.741], [10.772, 8.726, 11.668], [6.817, 4.334, 4.406], [11.581, 5.607, 12.554], [10.365, 6.511, 10.586], [8.274, 5.652, 11.574], [4.38, 5.432, 12.041], [4.906, 1.624, 4.297], [7.04, 7.806, 11.716], [5.365, 6.785, 10.134], [7.21, 5.303, 9.368], [6.112, 3.165, 9.936], [0.291, 7.91, 7.591], [5.486, 7.112, 13.524]], "Sb": [[5.286, 4.391, 6.649], [8.304, 13.791, 7.079], [11.898, 9.45, 5.026], [6.381, 5.402, 0.889], [7.731, 11.186, 1.872], [3.585, 8.811, 5.74], [10.437, 10.924, 10.131], [13.935, 11.285, 2.119], [3.931, 9.555, 13.941], [12.988, 5.685, 1.072], [1.31, 1.97, 11.093], [0.424, 10.732, 12.813], [7.032, 12.183, 10.105], [0.669, 3.302, 6.898], [11.417, 13.308, 4.819], [8.325, 1.661, 10.058], [0.232, 11.574, 6.968], [0.254, 14.012, 14.273], [11.453, 2.443, 11.231], [10.35, 9.035, 14.376], [3.426, 6.543, 3.877], [13.272, 7.686, 12.146], [8.93, 1.871, 2.656], [3.706, 13.763, 12.42], [5.511, 13.566, 4.016], [9.143, 6.849, 6.538], [2.221, 6.073, 0.28], [13.414, 5.947, 5.047], [7.393, 10.371, 5.74], [7.872, 14.172, 14.061], [12.845, 0.036, 8.351], [2.321, 0.973, 3.975], [6.25, 6.794, 3.456], [1.738, 5.663, 10.523], [12.435, 1.697, 1.753], [2.84, 11.713, 9.735]], "Se": [[8.38, 9.99, 8.897], [3.15, 4.3, 5.214], [9.182, 2.161, 12.53], [10.116, 6.459, 14.333], [14.287, 9.854, 8.966], [13.088, 1.481, 13.766], [1.5, 0.868, 6.479], [5.916, 10.295, 3.506], [10.089, 3.408, 9.189], [7.564, 1.756, 6.781], [3.683, 14.224, 9.846], [14.246, 13.791, 2.682], [2.753, 3.491, 9.458], [11.437, 14.426, 10.508], [4.051, 4.287, 0.951], [0.633, 13.103, 11.637], [1.992, 11.476, 0.207], [6.321, 14.487, 11.979], [11.392, 10.915, 2.907], [0.336, 4.197, 12.171], [6.031, 12.404, 0.396], [3.0, 12.98, 3.755], [14.088, 6.114, 9.067], [8.807, 13.217, 4.588], [13.339, 3.373, 4.971], [5.837, 3.542, 12.283], [10.542, 14.418, 1.908], [11.478, 11.43, 6.717], [11.004, 0.765, 6.644], [2.397, 8.817, 12.029], [9.225, 8.57, 4.544], [2.672, 7.649, 7.905], [11.756, 6.57, 3.174], [2.913, 8.27, 1.509], [5.9, 8.573, 6.949], [12.866, 12.084, 14.292], [2.812, 1.503, 13.279], [10.494, 3.422, 1.242], [8.805, 11.772, 11.995], [11.67, 6.552, 6.989], [5.077, 10.65, 10.754], [9.064, 4.665, 5.207], [0.753, 5.042, 2.185], [5.838, 12.854, 6.608], [13.676, 8.102, 0.186], [6.9, 1.537, 1.079], [0.278, 10.042, 4.913], [2.882, 11.706, 7.172], [7.845, 8.953, 0.497], [13.604, 2.45, 8.888]]}}, "run_times": ["melt and quench on a learned NEP in LAMMPS, and an anneal on PET-MAD-S 1.6, 6 runs (100 atoms): 778 to 1,919 s each on 4 vCPUs (AMD EPYC).", "r²SCAN+rVV10 relaxation in VASP, 6 runs (100 atoms): 791 to 2,071 s each on 16 vCPUs (AMD EPYC, Intel Xeon).", "r²SCAN response to a field in VASP, 4 runs (100 atoms): 1,607 to 2,689 s each on 16 vCPUs (AMD EPYC, Intel Xeon).", "r²SCAN+rVV10 force constants in VASP, 4 runs (100 atoms): 552 to 750 s each on 16 vCPUs (AMD EPYC).", "r²SCAN+rVV10 elastic constants in VASP, 6 runs (100 atoms): 671 to 828 s each on 16 vCPUs (AMD EPYC, Intel Xeon).", "HSE06 levels in VASP, 4 runs (100 atoms): 186 to 488 s each on 16 vCPUs (AMD EPYC, Intel Xeon).", "r²SCAN optical spectrum in VASP, 4 runs (100 atoms): 335 to 678 s each on 16 vCPUs (AMD EPYC, Intel Xeon)."]}